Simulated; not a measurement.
{"material": "amorphous SiO₂/largely crystalline HfO₂ with an oxide layer of Pr, at 10.9×10¹⁴ cations/cm²", "family": "thinner and thicker dipole layers between amorphous silica and largely crystalline hafnia", "design": {"dopant": "Pr", "codopant": null, "share": 50, "cations": 12}, "added_cations_1e14_per_cm2": {"Pr": 10.88}, "method": "Learned potentials made this structure. NEP89 quenched the two films, and PET-MAD relaxed them, and then, with every mass set to 25 u, melted the middle of the stack at 5000 K, held it at 3200 K for 4.5 ps, cooled it to 1400 K in 9 ps and then to 100 K, and relaxed it. r²SCAN in our DFT code at 500 eV (PAW, Γ point, dipole correction) then relaxed it for up to 12 steps, towards 0.12 eV/Å. Atoms tagged 0 stayed where the potentials put them, and those tagged 2 moved as one body. The undoped stacks' and crystalline oxides' values were calculated beforehand in our DFT code, with the same PAW files. A threshold shift is the vacuum step of a blank, which is the same stack with a layer of HfO₂, less this stack's. The learned potential is poor for open 4f shells, so it melted La in place of Pr, and only the DFT relaxation tells the two apart. There Pr is trivalent, with its 4f electrons held in the core, so their levels are left out of the gap. The blank's layer has as many cations as this one. What HSE06 adds to the blank is taken from a blank with eight. No cell was tested for whether bonds still join the silica to the hafnia.", "check_against_measurements": "At this dose the method failed its check. With La, Al and Y, mean shifts from the blank were 0.37 V off, where predicting no shift gives 0.29, though the three came out in the measured order. From the stack with no layer, which wasn't the check's zero, they were 0.20 V off. The measured values were interpolated or scaled from other doses, and the other elements and quantities are unchecked at this one. No measured shift was compared for Pr.", "limits": "There is no silicon channel, gate metal or fixed charge, and the layer was put at the interface by hand. The potentials have no explicit long-range electrostatics. PET-MAD's energies favour large dipoles more than r²SCAN's do, so it probably exaggerates differences between layers. The slab's free faces can set its gap. The melt's height is fixed by an assumed volume for each oxide, which the added thickness mostly repeats.", "note": "This is one small glass. Its step scatters from glass to glass by 0.6 to 1.2 V, depending on the layer, so only the mean of many is a prediction. A state's shares are as our DFT code divides it among the atoms, and another division would give other shares.", "caution": "Some of these results are doubtful; see the notes after them.", "zero_of_the_shifts": "The blank only adds HfO₂ to HfO₂, which should shift nothing, yet its vacuum step lies 0.41 ± 0.05 V from that of the stack with no layer, for an unknown cause. So the zero of these shifts is unsure by about that much, and those from the blank were mostly more negative than the measured ones.", "threshold_shift_of_all_cells_V": {"mean": -0.858, "standard_error": 0.08, "cells": 127, "mean_from_the_stack_with_no_layer": -0.445}, "r2SCAN": {"vacuum_step_hafnia_less_silica_eV": -0.37, "slab_gap_eV": 4.101, "highest_filled_state_shares": {"Si": 0.0, "O": 0.95, "Hf": 0.03, "Pr": 0.02}, "lowest_empty_state_shares": {"Si": 0.04, "O": 0.59, "Hf": 0.08, "Pr": 0.29}, "threshold_shift_V": -1.235, "largest_force_left_eV_per_angstrom": 0.047, "dopants": {"Pr": {"effective_coordination_number": 5.57, "oxygen_bond_angstrom": 2.409, "share_of_its_oxygens_on_Si": 0.32, "share_of_its_oxygens_on_Hf": 0.66}}, "Si_O_Si_bridges": 43, "oxygens_on_one_Si": 10, "O_O_bonds": 0}, "structure_from_the_learned_potentials": {"cell_angstrom": [10.5, 10.5, 31.0], "elements": "Si Si Si O Si O Si O O O O Si Si Si Si O O Si O Si Si O O Si O Si O O Si O O Si O Si O Si Si O Si Si Si O O O O O O O O Si O O O O Si O O O O O O O O O O O O O O O O O O Hf Hf O O O O O O O O O Hf O O O O O O O O Hf O O O Hf O Hf O O Hf O Hf Hf Hf O O O Hf O O Hf Hf O O Hf O O Hf Hf O O O Hf Hf O O Hf Hf O Hf O O O O Hf Hf O O Hf O O O O Pr O Pr O Pr Pr O Pr Pr Pr O O Pr Pr O O O Pr O O O O Pr O O Pr O O", "tags": "101111000111011101011101101001101000010001110000010101001001000001010111211112112111222122212111221211221122222222112222112121111211212112121221111111111111111111111111111111", "positions_angstrom": [[3.541, 6.304, 13.149], [4.583, 10.281, 6.178], [5.856, 5.996, 11.064], [0.58, 0.758, 11.202], [1.65, 10.243, 10.548], [8.51, 4.054, 10.071], [7.96, 3.932, 8.563], [3.571, 0.845, 5.42], [2.392, 4.998, 7.682], [1.586, 9.721, 14.476], [5.813, 6.868, 9.714], [8.78, 6.826, 11.854], [2.43, 1.911, 5.936], [2.741, 9.394, 13.396], [4.868, 3.041, 10.541], [2.826, 0.577, 9.784], [4.439, 0.126, 7.78], [2.345, 4.745, 10.914], [9.932, 1.533, 7.436], [9.814, 4.044, 11.013], [9.516, 1.124, 11.37], [4.71, 6.497, 12.069], [4.771, 2.489, 8.958], [6.829, 9.025, 16.096], [5.722, 4.432, 10.703], [3.667, 1.329, 8.582], [2.909, 5.914, 9.912], [2.744, 3.464, 5.508], [8.448, 7.494, 6.734], [9.202, 7.442, 13.256], [2.302, 9.468, 11.807], [3.612, 7.319, 6.465], [2.313, 5.412, 12.444], [7.721, 10.218, 5.996], [0.664, 5.128, 5.816], [2.115, 6.365, 8.513], [6.062, 6.389, 8.203], [9.571, 2.701, 11.892], [2.249, 4.91, 6.057], [8.604, 1.15, 8.29], [9.87, 1.815, 5.832], [3.342, 3.485, 10.95], [0.767, 9.194, 9.61], [9.253, 7.736, 10.608], [9.361, 3.34, 5.495], [0.924, 1.578, 5.367], [7.606, 2.42, 8.105], [9.434, 7.773, 8.012], [8.337, 8.736, 5.694], [10.282, 7.906, 9.36], [4.711, 6.505, 7.343], [5.484, 1.918, 11.467], [7.852, 10.403, 7.609], [8.716, 0.306, 12.486], [9.651, 4.77, 6.238], [9.295, 4.494, 7.811], [0.684, 6.583, 9.214], [6.132, 10.405, 5.651], [3.072, 6.178, 5.408], [9.675, 5.422, 11.865], [4.128, 8.732, 5.878], [7.008, 7.414, 7.428], [8.808, 6.131, 5.904], [6.715, 4.896, 8.193], [2.352, 7.602, 7.474], [4.107, 5.736, 14.53], [8.712, 0.802, 5.253], [2.849, 7.712, 13.594], [2.51, 1.845, 7.564], [8.866, 0.956, 9.874], [7.24, 6.361, 11.818], [0.871, 4.124, 10.553], [8.641, 1.635, 25.674], [3.325, 6.614, 21.519], [8.172, 10.261, 21.6], [0.132, 3.42, 15.001], [3.938, 6.131, 19.609], [8.61, 3.386, 23.72], [1.739, 10.045, 20.373], [9.763, 5.199, 22.044], [0.956, 8.621, 25.747], [4.077, 8.562, 21.758], [8.322, 4.705, 14.388], [1.525, 7.154, 20.647], [4.765, 5.124, 24.204], [8.644, 8.628, 25.683], [8.608, 10.375, 23.727], [3.252, 2.414, 17.456], [5.885, 3.377, 23.907], [3.395, 1.628, 25.686], [8.613, 6.886, 23.718], [9.463, 10.349, 20.04], [0.64, 6.88, 23.918], [3.304, 0.007, 21.596], [7.291, 1.777, 21.476], [1.996, 4.998, 21.783], [3.396, 8.619, 25.674], [7.354, 6.877, 25.3], [4.677, 1.543, 22.053], [10.021, 5.132, 24.205], [5.855, 7.753, 16.373], [3.503, 8.695, 17.72], [7.349, 3.381, 25.3], [3.361, 6.857, 23.726], [8.029, 6.838, 21.436], [0.236, 8.671, 20.263], [10.021, 8.627, 24.217], [3.355, 10.38, 23.729], [3.356, 3.368, 23.72], [3.394, 5.115, 25.68], [10.021, 1.629, 24.212], [0.954, 1.63, 25.742], [0.951, 5.13, 25.738], [7.352, 10.379, 25.308], [3.71, 4.447, 18.456], [9.097, 0.84, 15.534], [0.633, 3.379, 23.921], [2.105, 10.375, 25.317], [6.205, 8.625, 25.732], [0.634, 10.377, 23.934], [8.466, 3.429, 21.721], [3.321, 3.465, 21.594], [6.2, 5.128, 25.729], [9.737, 8.724, 22.054], [8.641, 5.136, 25.671], [8.669, 2.766, 15.075], [5.761, 1.526, 20.185], [4.203, 0.239, 19.755], [6.871, 10.32, 19.862], [2.104, 6.871, 25.311], [9.686, 7.167, 17.515], [9.475, 6.984, 19.961], [4.764, 1.629, 24.21], [6.647, 2.217, 18.527], [6.202, 1.634, 25.733], [9.702, 1.651, 22.157], [7.261, 4.909, 21.276], [4.772, 8.623, 24.207], [0.487, 5.332, 20.36], [5.88, 10.378, 23.923], [1.92, 3.827, 19.599], [2.105, 3.375, 25.309], [5.886, 6.874, 23.909], [4.53, 5.097, 22.138], [7.118, 9.282, 14.527], [4.59, 3.276, 19.985], [6.481, 5.737, 15.328], [5.434, 4.479, 17.266], [0.507, 1.738, 20.349], [8.585, 3.101, 16.969], [5.466, 8.458, 19.211], [0.767, 3.505, 17.235], [0.394, 1.331, 18.007], [2.823, 7.269, 16.19], [6.221, 0.532, 13.102], [7.409, 4.665, 18.712], [6.918, 6.859, 19.67], [2.552, 5.196, 17.022], [5.376, 2.085, 16.579], [10.467, 5.515, 14.183], [7.116, 8.568, 21.791], [2.221, 1.764, 21.77], [6.658, 2.272, 14.646], [2.383, 0.078, 17.996], [9.534, 3.627, 19.987], [8.362, 8.795, 16.773], [0.268, 7.157, 15.833], [8.098, 6.025, 17.003], [9.681, 9.479, 14.454], [4.144, 10.108, 13.685], [6.259, 10.337, 16.899], [8.538, 0.62, 17.886], [0.355, 8.724, 18.229], [0.118, 5.533, 18.288]]}, "structure_after_r2SCAN": {"cell_angstrom": [10.5, 10.5, 31.0], "elements": "Si Si Si O Si O Si O O O O Si Si Si Si O O Si O Si Si O O Si O Si O O Si O O Si O Si O Si Si O Si Si Si O O O O O O O O Si O O O O Si O O O O O O O O O O O O O O O O O O Hf Hf O O O O O O O O O Hf O O O O O O O O Hf O O O Hf O Hf O O Hf O Hf Hf Hf O O O Hf O O Hf Hf O O Hf O O Hf Hf O O O Hf Hf O O Hf Hf O Hf O O O O Hf Hf O O Hf O O O O Pr O Pr O Pr Pr O Pr Pr Pr O O Pr Pr O O O Pr O O O O Pr O O Pr O O", "tags": "101111000111011101011101101001101000010001110000010101001001000001010111211112112111222122212111221211221122222222112222112121111211212112121221111111111111111111111111111111", "positions_angstrom": [[3.579, 6.277, 13.157], [4.583, 10.281, 6.178], [5.888, 5.967, 11.059], [0.604, 0.705, 11.235], [1.664, 10.216, 10.53], [8.536, 4.044, 10.059], [7.96, 3.932, 8.563], [3.571, 0.845, 5.42], [2.392, 4.998, 7.682], [1.577, 9.706, 14.34], [5.804, 6.853, 9.712], [8.813, 6.832, 11.833], [2.43, 1.911, 5.936], [2.769, 9.371, 13.312], [4.901, 3.015, 10.553], [2.822, 0.58, 9.772], [4.439, 0.126, 7.78], [2.373, 4.74, 10.918], [9.932, 1.533, 7.436], [9.847, 4.036, 10.995], [9.545, 1.106, 11.373], [4.737, 6.452, 12.063], [4.771, 2.489, 8.958], [6.931, 9.014, 16.099], [5.777, 4.402, 10.701], [3.667, 1.329, 8.582], [2.917, 5.914, 9.902], [2.744, 3.464, 5.508], [8.448, 7.494, 6.734], [9.249, 7.464, 13.218], [2.333, 9.354, 11.716], [3.612, 7.319, 6.465], [2.328, 5.411, 12.451], [7.721, 10.218, 5.996], [0.664, 5.128, 5.816], [2.115, 6.365, 8.513], [6.062, 6.389, 8.203], [9.62, 2.69, 11.866], [2.249, 4.91, 6.057], [8.604, 1.15, 8.29], [9.87, 1.815, 5.832], [3.384, 3.494, 10.968], [0.769, 9.216, 9.548], [9.259, 7.752, 10.583], [9.361, 3.34, 5.495], [0.924, 1.578, 5.367], [7.606, 2.42, 8.105], [9.434, 7.773, 8.012], [8.337, 8.736, 5.694], [10.294, 7.923, 9.348], [4.711, 6.505, 7.343], [5.519, 1.878, 11.448], [7.852, 10.403, 7.609], [8.724, 0.294, 12.48], [9.651, 4.77, 6.238], [9.295, 4.494, 7.811], [0.686, 6.592, 9.209], [6.132, 10.405, 5.651], [3.072, 6.178, 5.408], [9.706, 5.426, 11.833], [4.128, 8.732, 5.878], [7.008, 7.414, 7.428], [8.808, 6.131, 5.904], [6.715, 4.896, 8.193], [2.352, 7.602, 7.474], [4.14, 5.713, 14.54], [8.712, 0.802, 5.253], [2.925, 7.702, 13.6], [2.51, 1.845, 7.564], [8.912, 0.954, 9.86], [7.275, 6.372, 11.779], [0.904, 4.123, 10.528], [8.658, 1.588, 25.643], [3.371, 6.587, 21.495], [8.226, 10.208, 21.569], [0.185, 3.431, 14.975], [4.028, 6.135, 19.58], [8.627, 3.339, 23.689], [1.785, 10.017, 20.349], [9.805, 5.142, 22.004], [0.973, 8.574, 25.717], [4.109, 8.525, 21.751], [8.316, 4.699, 14.373], [1.59, 7.115, 20.602], [4.782, 5.077, 24.173], [8.661, 8.581, 25.653], [8.625, 10.328, 23.697], [3.296, 2.314, 17.39], [5.902, 3.33, 23.877], [3.412, 1.581, 25.655], [8.63, 6.839, 23.687], [9.517, 10.314, 19.988], [0.657, 6.833, 23.888], [3.352, -0.031, 21.569], [7.324, 1.719, 21.489], [2.039, 4.961, 21.747], [3.413, 8.572, 25.643], [7.371, 6.83, 25.269], [4.719, 1.492, 22.023], [10.038, 5.085, 24.174], [5.98, 7.744, 16.448], [3.565, 8.665, 17.606], [7.366, 3.334, 25.269], [3.378, 6.81, 23.695], [8.063, 6.801, 21.361], [0.295, 8.635, 20.215], [10.038, 8.58, 24.186], [3.372, 10.334, 23.698], [3.373, 3.321, 23.689], [3.411, 5.068, 25.649], [10.038, 1.582, 24.181], [0.971, 1.583, 25.711], [0.968, 5.083, 25.707], [7.369, 10.332, 25.277], [3.805, 4.463, 18.478], [9.145, 0.857, 15.497], [0.65, 3.332, 23.891], [2.122, 10.328, 25.286], [6.222, 8.578, 25.701], [0.651, 10.33, 23.903], [8.513, 3.369, 21.694], [3.358, 3.419, 21.559], [6.217, 5.081, 25.698], [9.796, 8.685, 22.008], [8.658, 5.089, 25.64], [8.736, 2.775, 15.089], [5.831, 1.469, 20.183], [4.256, 0.189, 19.716], [6.906, 10.253, 19.85], [2.121, 6.824, 25.28], [9.773, 7.117, 17.504], [9.557, 6.928, 19.902], [4.781, 1.582, 24.179], [6.793, 2.196, 18.577], [6.219, 1.587, 25.702], [9.728, 1.597, 22.126], [7.323, 4.836, 21.177], [4.789, 8.576, 24.176], [0.541, 5.291, 20.326], [5.897, 10.331, 23.892], [1.993, 3.777, 19.569], [2.122, 3.328, 25.278], [5.903, 6.827, 23.878], [4.563, 5.049, 22.097], [7.161, 9.244, 14.519], [4.625, 3.2, 19.939], [6.48, 5.692, 15.422], [5.548, 4.439, 17.285], [0.55, 1.696, 20.318], [8.68, 3.088, 16.978], [5.503, 8.44, 19.062], [0.93, 3.432, 17.178], [0.46, 1.3, 17.996], [2.779, 7.233, 16.134], [6.269, 0.539, 13.154], [7.581, 4.601, 18.694], [7.007, 6.848, 19.62], [2.659, 5.151, 17.02], [5.474, 2.066, 16.657], [10.446, 5.518, 14.155], [7.187, 8.517, 21.804], [2.268, 1.721, 21.739], [6.687, 2.26, 14.687], [2.474, 0.062, 18.04], [9.589, 3.558, 19.954], [8.486, 8.818, 16.734], [0.346, 7.123, 15.784], [8.188, 6.029, 16.975], [9.718, 9.454, 14.456], [4.165, 10.112, 13.545], [6.356, 10.324, 16.908], [8.623, 0.626, 17.861], [0.457, 8.669, 18.191], [0.177, 5.449, 18.232]]}, "notes_on_the_results": {"known_limit": "Where our DFT code holds a lanthanide's 4f shell in the core, it uses pslibrary's PAW files with an added f projector. That projector was set by agreement with VASP, so a repeat in VASP isn't wholly independent. "}, "run_times": ["melt and quench of 2 cells with the learned potential PET-MAD, 64 runs (174 atoms): 2,315 to 6,805 s each on 4 vCPUs (AMD EPYC, Intel Xeon).", "r²SCAN relaxation in our DFT code, 128 runs (174 atoms): 188 to 1,014 s each on 16 vCPUs (AMD EPYC, Intel Xeon).", "HSE06 single point in our DFT code, 4 runs (174 atoms): 614 to 946 s each on 16 vCPUs (AMD EPYC, Intel Xeon)."]}